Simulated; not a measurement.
{"formula": "TiTaN2", "space_group": "P4/mmm", "property": "dilute substitutional solute", "of": {"solute": "Sn"}, "method": {"name": "r²SCAN supercell, relaxed in a fixed cell and corrected for its strain", "program": "dft", "known_error": "In pure non-magnetic metals, plain r²SCAN missed 22 measured heats of solution by 0.13 eV on average and up to 0.5, 32 changes of volume by 0.6 Å³ and up to 3.8, with transition metals' the worst, and 18 bindings with a vacancy by 0.07 eV and up to 0.2, and all three heats at saturation were 0.3 to 0.7 eV too high; no compound was checked."}, "notes": ["One atom of Sn took the place of one of Ta or Ti or N in a supercell of 72 atoms that repeats every 9.6 Å, and the atoms were relaxed in the fixed cell. Each of four unlike sites was calculated.", "No site between the atoms was calculated. Each relaxation kept its starting symmetry, so a lower form with less would have been missed. Zero-point motion and the entropy of vibrations are left out.", "An element's sites are numbered in the order in which the structure lists them.", "The values leave out spin–orbit coupling."], "structure": {"cell": {"a": 3.061, "c": 4.31}, "sites": [["Ti", "1a", 0, 0, 0], ["Ta", "1d", 0.5, 0.5, 0.5], ["N", "1b", 0, 0, 0.5], ["N", "1c", 0.5, 0.5, 0]], "relaxed_in": "r²SCAN", "starting_structure": "an ordered model of a disordered alloy, made by putting other elements into a structure from the Materials Project or the Crystallography Open Database and relaxing it with the learned potential PET-OMat"}, "values": {"replaces": "Ta", "heat_of_solution_from_its_element_eV": 3.48, "chemical_potential_of_the_replaced_atom_for_that_heat_from_its_element_eV": -1.56, "heat_of_solution_at_saturation_eV": 3.48, "change_of_volume_Å3_per_solute_atom": 3.9}, "ground_state": {"method": "r²SCAN", "program": "dft", "energy_above_hull_meV_per_atom": 154, "magnetic_order": "none"}, "notes_on_the_results": {"notes": ["Its heat of solution on Ta is 3.48 eV, counted from grey Sn (space group Fd-3m). That is for the growth of the host that favours the solute most, with a chemical potential, counted from the element at 0 K, of −1.56 eV for Ta, in equilibrium with solid TiN from the Materials Project and solid TiTa₉N₁₂ from our own calculations. It would be 4.09 eV on Ti, 7.98 eV on N2 and 8.79 eV on N1, in the growth that favours each. So those differences aren't site preferences. In a growth in which the host is poorest in Ta, the Sn prefers the site of Ta to that of Ti by 0.61 eV. In a growth in which the host is poorest in Ti, the Sn prefers the site of Ta to that of Ti by 0.61 eV. In a growth in which the host is poorest in N, the Sn prefers the site of Ta to that of Ti by 0.61 eV. None of the compounds of Sn that were calculated would form first in that growth, so the heat at saturation is the same. The higher that is, the less dissolves. The host lies 154 meV per atom above its competing phases, which set the chemical potentials. Its own atoms' are on average that much higher, and one element's may be several times that, which would shift the heats. r²SCAN puts grey tin about 0.1 eV too low beside the metal, which raises a heat that is counted from it.", "Relaxing moves the nearest atoms: 6 N by 0.02 Å inwards on average. By the cell's stress and the host's bulk modulus, each atom of Sn would swell the crystal by 3.9 Å³, or 39% of a mean atom's volume. For the fixed cell's strain, 0.01 eV has been taken off its energy there. No moment was put on the solute."]}, "run_times": {"this_property": ["Choice of a supercell: 3 s on 16 vCPUs (AMD EPYC).", "r²SCAN single point, 15 runs: from 15 s (4 atoms, 3,888 k-points) to 3.5 min (72 atoms, 6×6×6 k-mesh) on 16 vCPUs (AMD EPYC), summing to 29 min.", "r²SCAN relaxation in a fixed cell, 8 runs (72 atoms, 3×3×3 k-mesh): from 61 s (7 steps) to 1.8 min (11 steps) on 16 vCPUs (AMD EPYC), summing to 10 min.", "Together these used 11 vCPU-hours.", "Its runs, timed or not, include those on the perfect crystal, but not any shared ones behind its elements' energies and its competing phases."]}}